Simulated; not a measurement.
{"formula": "RbTi2(PO4)3", "space_group": "R-3c", "property": "relaxed structure and ground state", "method": {"name": "rVV10", "program": "VASP 6.6.1", "in_general": "The crystal is relaxed with density functional theory in VASP, a plane-wave PAW code, using rVV10, a nonlocal van der Waals functional, with spin. DFT starts from a learned potential's guess (PET-MAD or PET-OMat) where that lies near the starting structure, and from the starting structure too where the guess goes far. A few collinear magnetic orders are tried wherever a moment survives, and the relaxation keeps the starting symmetry unless such an order lowers it. All this is at 0 K, for perfectly ordered crystals, without zero-point energy, spin–orbit coupling or a Hubbard U. VASP gives the energies, forces and stresses, and our own optimiser moves the atoms and the cell, with the stress corrected for the finite cutoff."}, "structure": {"cell": {"a": 8.407, "c": 23.879}, "sites": [["Rb", "6b", 0, 0, 0], ["Ti", "12c", 0, 0, 0.151], ["P", "18e", 0.2791, 0, 0.25], ["O", "36f", 0.0316, 0.2007, 0.8981], ["O", "36f", 0.0672, 0.2132, 0.1993]], "relaxed_in": "rVV10", "starting_structure": "a measured one from the Crystallography Open Database", "before_relaxation": {"space_group": "R-3c", "cell": {"a": 8.29, "c": 23.53}, "sites": [["Rb", "6b", 0, 0, 0], ["Ti", "12c", 0, 0, 0.1514], ["P", "18e", 0.2804, 0, 0.25], ["O", "36f", 0.0304, 0.2008, 0.8982], ["O", "36f", 0.0657, 0.2126, 0.1993]]}}, "values": {"volume_Å3_per_atom": 13.53, "density_g_per_cm3": 3.18, "formation_energy_eV_per_atom": -2.663, "band_gap_eV": 2.69, "least_direct_gap_eV": 2.71, "magnetic_order": "none"}, "measured": ["Measured at 295 K: a = 8.290 Å and c = 23.530 Å (Duhlev, Acta Crystallographica C, 1994; COD 2010095). The relaxed volume is 4.4% larger. In the measured cell, the relaxed fractional coordinates put every atom within 0.02 Å of its measured place."], "notes_on_the_results": {"notes": ["Relaxed RbTi₂(PO₄)₃: space group R-3c, 36 atoms in the primitive cell, 13.53 Å³ per atom, 3.18 g/cm³", "Neighbours: Rb has 12 O (6 at 2.90 and 6 at 3.41 Å) [6 more O at 4.06 Å]. Ti has 6 O at 1.96 Å [TiO₆ octahedron, angles 86 to 97°]. P has 4 O at 1.55 Å. O1 has 1 P at 1.55 Å, 1 Ti at 1.96 Å (P–O–Ti 160°) and 1 Rb at 2.90 Å. O2 has 1 P at 1.55 Å, 1 Ti at 1.96 Å (P–O–Ti 143°) and 1 Rb at 3.41 Å. The shortest Rb–Ti distance is 3.60 Å and Rb–P 3.65 Å.", "Formation energy: −2.663 eV per atom, from bcc Rb (space group Im-3m), hcp Ti (space group P6_3/mmc), black P (space group Cmce; measured enthalpies usually start from red P or else from white P, which lies higher) and O₂ molecules.", "Magnetism: no moments survive from a start with parallel spins.", "Band gap (rVV10): 2.69 eV, indirect, from Γ to a point near k = (0, 0, 0.81). At their nearest, the two edges' k-points lie 0.21 Å⁻¹ apart. The least direct gap is 2.71 eV, at a point near k = (0, 0, 0.63). Here k is in the reciprocal axes of the conventional cell."]}, "run_times": {"this_calculation": ["The learned potential PET-MAD, first guess at the structure, which DFT may not use (36 atoms): 12 s on 4 vCPUs (Intel Xeon).", "VASP, rVV10 single point, 2 runs (36 atoms): 2.1 min (16 k-points, spin-polarised, light settings) and 3.7 min (50 k-points) on 32 vCPUs.", "The learned potential PET-OMat, finite-difference Hessian to precondition DFT's relaxation (36 atoms): 13 s on 4 vCPUs (AMD EPYC).", "VASP, rVV10 relaxation (36 atoms, 16 k-points, 4 steps): 5.8 min on 32 vCPUs (AMD EPYC).", "VASP, rVV10 single point with band energies (36 atoms, 25 k-points, bands at 39 k-points): 9.3 min on 32 vCPUs (AMD EPYC).", "Together these used 11 vCPU-hours."]}}